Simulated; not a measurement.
{"formula": "In3Ga13", "space_group": "Pmm2", "property": "Bader charges", "method": {"name": "r²SCAN, with Bader's analysis of the density", "program": "our DFT code", "known_error": "In our tests on over 100 crystals, our DFT code's and VASP's mean charges of an element differed by 0.01 e in the median, and by about 0.3 e at most, in perchlorates, where our DFT code's match a calculation with all the electrons."}, "notes": ["Sites are numbered by element in the order of the structure's list, and are given only where an element's atoms differ by 0.05 e or more.", "A Bader charge is not an oxidation state: in a salt it's usually smaller, and in an alloy it also counts how the atoms share the space.", "Our own script averages the atoms' charges, and gives any maximum of the density on a bond between two like atoms of a non-metal or metalloid to those atoms.", "Electrons between the atoms, as in an electride, count as an atom's unless the density has a maximum there."], "structure": {"cell": {"a": 5.672, "b": 7.981, "c": 7.032}, "sites": [["In", "1a", 0, 0, 0], ["In", "2h", 0.5, 0.2581, 0.1802], ["Ga", "1a", 0, 0, 0.4424], ["Ga", "1c", 0.5, 0, 0.4718], ["Ga", "1c", 0.5, 0, 0.8921], ["Ga", "2f", 0.2411, 0.5, 0.9236], ["Ga", "2f", 0.2648, 0.5, 0.4769], ["Ga", "2g", 0, 0.3068, 0.2334], ["Ga", "4i", 0.2366, 0.2271, 0.6904]], "relaxed_in": "r²SCAN", "starting_structure": "a calculated one from the Alexandria database"}, "values": {"mean_charges_e": {"In": 0.27, "Ga": -0.06}, "charges_of_unlike_sites_e": {"Ga1": -0.03, "Ga2": -0.12, "Ga3": -0.23, "Ga4": -0.04, "Ga5": -0.05, "Ga6": -0.09, "Ga7": -0.02}, "mean_basin_volumes_Å3": {"In": 22.9, "Ga": 19.2}}, "ground_state": {"method": "r²SCAN", "program": "our DFT code", "energy_above_hull_meV_per_atom": 89, "magnetic_order": "none"}, "notes_on_the_results": {"notes": ["The remaining notes are on the crystal's structure and ground state.", "The crystal's relaxation began in space group Pm with 16 atoms in the primitive cell, and ended within 0.03 Å of the higher symmetry of space group Pmm2."]}, "run_times": {"this_property": ["Our DFT code, r²SCAN single point with Bader charges (16 atoms, 280 k-points): 45 s on 16 vCPUs (Intel Xeon)."]}}